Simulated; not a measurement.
{"formula": "BiInSe3", "space_group": "R3m", "property": "point defect", "of": {"defect": "In vacancy"}, "method": {"name": "HSE06 supercell at one k-point, with the atoms held where r²SCAN+rVV10 left them after a search in PBEsol, and corrected for its size", "program": "VASP 6.6.1, with our DFT code for the band gap and the permittivities, our DFT code for the step to the valence-band top, and pydefect 0.10.1 for the correction", "known_error": "This sort of defect wasn't checked systematically, but donors' levels deeper than 0.1 eV were 0.3 eV from measured ones on average, and anion vacancies' 0.5 eV. Any check of this hybrid's levels against measurement, here or in the notes, used r²SCAN's step from the supercell's highest filled level to the valence-band top. None was repeated with the hybrid's own step, which is used here. That step is calculated in our DFT code, and is taken to be the same in VASP."}, "notes": ["Charges from +3 to −3 were calculated, in a supercell of 50 atoms whose images lie 10.7 Å apart. There, at one mean-value k-point, away from Γ, VASP relaxed 43 defect structures with PBEsol, and then, with r²SCAN+rVV10, the best at each charge that the defect held. A relaxation stops, often at its first step in the second functional, once it is predicted to gain under 4 meV more in the first or 8 meV in the second, and that gain is counted. One that runs out of steps may have up to 50 meV left. The size correction (after Kumagai and Oba) uses a static permittivity of 13 to 53 by axis.", "At a charge of −1 or above, the vacancy's holes can bond the anions around it in many ways. So further starting structures brought those anions together, or moved one towards the empty site. The most promising new structures, if any, were also relaxed in r²SCAN+rVV10, and count where it finds them clearly lower. A still lower one isn't ruled out.", "Only the nearest neighbours are listed, so longer bonds may be left out.", "The remaining notes are on the crystal's structure and ground state.", "The ground state's two gaps alone don't show whether spin–orbit coupling has inverted the bands.", "Without spin–orbit coupling, the gap in r²SCAN+rVV10 of a compound of Pb, Bi or Po can be far wider than the real one, as it is in PbTe and Bi₂Te₃.", "With spin–orbit coupling a gap in r²SCAN+rVV10 is usually too narrow, unless the bands are inverted, so it needn't be nearer the real one than the gap without."], "caution": "Some of these results are doubtful; see the notes after them.", "values": {"host_band_gap_eV": 1.22, "stable_charges": [1, -3], "further_charges_may_be_stable": true, "transition_levels": [{"charges": "+1/-3", "above_valence_band_eV": null, "below_conduction_band_eV": null}]}, "structure": {"cell": {"a": 4.046, "c": 28.743}, "sites": [["Bi", "3a", 0, 0, 0], ["In", "3a", 0, 0, 0.2021], ["Se", "3a", 0, 0, 0.3886], ["Se", "3a", 0, 0, 0.5968], ["Se", "3a", 0, 0, 0.8232]], "relaxed_in": "r²SCAN+rVV10", "starting_structure": "a calculated one from the Materials Project"}, "ground_state": {"method": "r²SCAN+rVV10", "program": "our DFT code", "energy_above_hull_meV_per_atom": 4, "magnetic_order": "none"}, "notes_on_the_results": {"notes": ["VASP then ran HSE06 on six of the defect's structures and on the perfect cell, with the atoms held. Those are the states that were stable in r²SCAN or might become so, and the hybrid hasn't tested any other charge. The valence-band top is the perfect cell's highest level, moved by HSE06's own step from its k-point to the true top, and the gap of 1.2 eV is HSE06's by our DFT code. These values leave out spin–orbit coupling, which narrows the ground state's gap by 0.51 eV. The step from the perfect cell's highest filled level to the valence-band top is 0.18 eV, by two HSE06 runs in our DFT code on r²SCAN+rVV10's structures: the perfect supercell at its one k-point, and the crystal's own cell on a k-mesh. Having only one k-point shifts that level, usually downwards through the exact exchange, and counting the step from it cancels that error.", "A hybrid can put a charge's structures and spins in another order than r²SCAN+rVV10 does, and tends to favour bonds between anions. So any other one that r²SCAN+rVV10 had relaxed was to be repeated too, if by r²SCAN+rVV10's differences of energy it would come within 0.2 eV of being stable in HSE06, within 0.5 eV at a charge that HSE06 hadn't yet run, or within 0.8 eV where it has more such bonds than r²SCAN+rVV10's choice. That added one run, at a charge of −1, but that changes none of the stable states. Two further states at a charge of +3 and +2 were left out, since r²SCAN+rVV10 holds their carriers only loosely. One of them may be stable all the same.", "As the Fermi level rises through the gap, the defect's charge goes from +1 to −3.", "At a charge of −3, its 6 nearest Se (at first 2.68 to 2.93 Å away) move about 0.05 Å outwards. At a charge of +1, one Se atom nearby moves 2.5 Å, into the empty site, and then has 2 Se at 2.43 Å.", "The study in r²SCAN has these doubts, which the hybrid hasn't tested. With the Fermi level at the conduction-band bottom, Bi on In's site and a distant vacancy of Bi together cost 0.8 eV less, so there this vacancy may turn into such a pair.", "Separate calculations, on this crystal or similar ones, suggest that, at a charge of 0, −1, −2 or −3, the vacancy may have a lower structure than this search found, in which an atom of another element has left its own site for the empty one. So the values that this is estimated to change most aren't given, and others may be off by some tenths of an eV. The other values and notes are for the structures that were found, which may persist behind a barrier that wasn't calculated."]}, "run_times": {"this_property": ["Our DFT code, r²SCAN single point, 2 runs (5 atoms): 8 s (100 k-points) and 16 s (392 k-points) on 4 vCPUs (AMD EPYC).", "Our DFT code, r²SCAN single point with band energies, 3 runs (5 atoms): from 7 s (144 k-points, bands at 4 k-points) to 13 s (100 k-points, bands at 33 k-points) on 4 vCPUs (AMD EPYC), summing to 32 s.", "Our DFT code, HSE06 single point with band energies (5 atoms, 121 k-points, bands at 7 k-points): 2.3 min on 16 vCPUs (AMD EPYC).", "Our DFT code, r²SCAN DFPT Γ-point phonons, permittivity and Born charges with their ground state (5 atoms, 200 k-points, further k-points of its own for the field's response): 36 s on 16 vCPUs (AMD EPYC).", "pydefect, finite-size charge corrections, 64 runs: 1 to 6 s each on 4 vCPUs, summing to 2.7 min.", "Our DFT code, HSE06 single point of the perfect supercell for the step to the valence-band top (50 atoms, 1 k-point): 28 s on 16 vCPUs (Intel Xeon).", "Our DFT code, HSE06 single point with band edges for the step to the valence-band top (5 atoms, 147 k-points): 22 s on 16 vCPUs (Intel Xeon).", "Its runs, timed or not, include those on the perfect crystal, and the semilocal search for the defect's structures."]}}